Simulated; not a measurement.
{"title": "Cl₂ breaking the Si–O back bond of (*O)₂SiF₂, on α-quartz SiO₂(10-10) with 7.6 vicinal silanols per nm² (after 1 HF)", "sort": "cleavage of a back bond", "process": "chemical etching, by neutral molecules or atoms in a vacuum, with no ions, light or solvent", "equation": "(*O)₂SiF₂ + Cl₂(g) → (*O)SiClF₂ + *OCl", "notation": "A star marks an atom that is bound to the rest of the solid, a dot a dangling bond, and (g) one molecule or atom in the gas.", "surface": "α-quartz SiO₂(10-10) with 7.6 vicinal silanols per nm². On the reacting Si atom, F took the place of OH. The surface had already been through (*O)₃SiF + HF(g) → (*O)₂SiF₂ + *OH. Each earlier step gave the lowest such product that a search found, whatever its barrier.", "molecules": ["Cl₂, chlorine"], "series": [{"series": "A molecule breaks one of a surface atom's bonds (the proton's relay: none; the surface: α-quartz SiO₂(10-10) with 7.6 vicinal silanols per nm²; the site: 1; the bond: to *O (a back bond); the atom's end groups: F₂; the atom's bonds to the solid: 2; the earlier steps: 1 × HF)", "what_changes": "the etchant", "here": "Cl₂"}, {"series": "A molecule breaks one of a surface atom's bonds (the etchant: Cl₂; the proton's relay: none; the atom's end groups: F₂; the atom's bonds to the solid: 2; the earlier steps: 1 × HF; the kind of bond: one to the solid)", "what_changes": "the surface and its site", "here": "α-quartz SiO₂(10-10) with 7.6 vicinal silanols per nm²; site 1; (*O)₂SiF₂; bond to *O (a back bond)"}, {"series": "A molecule breaks one of a surface atom's bonds (the etchant: Cl₂; the proton's relay: none; the surface: α-quartz SiO₂(10-10) with 7.6 vicinal silanols per nm²; the site: 1; the atom's end groups at first: F; the kind of bond: one to the solid; the earlier steps' gas: HF)", "what_changes": "the number of earlier steps on that atom", "here": "1, (*O)₂SiF₂, bond to *O (a back bond)"}], "method": {"slab": "The slab was cut from the bulk crystal, with six planes of Si. Its lowest layers are held at the bulk's places, and their cut bonds are capped with OH. Its top was annealed with the learned potential PET-MAD-S 1.6, and r²SCAN+rVV10 then chose among several forms. For this record DFT relaxed all but the 50 held atoms of the slab's 121 (Si₃₀H₂₀O₆₉F₂), in a periodic cell of 11.12 by 11.80 Å at 85° (1.31 nm²) that is 25 Å high. The cell's sides and the held atoms' places were set beforehand, with our DFT code, another plane-wave PAW code.", "dft": "Plane-wave PAW DFT in VASP 6.6.1, with a cutoff of 500 eV, the Γ point alone, Gaussian smearing of 0.01 eV and a dipole correction. Each gas is one molecule in a box, at the same cutoff. The PAW datasets are VASP's Cl_h, F_GW_new, H_GW, O_GW_new and Si, whose projectors are applied in real space on slabs. Structures were converged on r²SCAN+rVV10's own forces, to 0.03 eV/Å unless a doubt says otherwise, by our optimiser, in which a learned potential only chooses the next point. Each energy is then a single point from a fresh start, with its total moment held at a whole number. Where a closed shell on a slab had orbitals that polarise easily, or a narrow gap, a start with opposed moments was tried too, and a triplet if that won, if the gap was narrow or, in r²SCAN+rVV10, if one atom had filled and empty levels close together. A molecule with a small gap was tried at other total moments. Other methods began from r²SCAN+rVV10's moments, and on a slab kept an open shell's total. The lowest state is given, and that search can miss a lower one. The values in HSE06-D3(BJ), rev-vdW-DF2 and RPBE are such single points on r²SCAN+rVV10's structures, and not those methods' own minima or saddles. RPBE has no dispersion term, so can put a state that dispersion binds, as it does a large adsorbed molecule, far too high. Short launches in RPBE start each run, seed its spins, and print the charges of r²SCAN+rVV10's orbitals, which they then hold still. Their energies and forces, of which VASP can warn, aren't used. HSE06's exact exchange is on VASP's coarser grid (PRECFOCK = Fast), which by an estimate puts about 1% of such cases off by 0.02 to 0.05 eV, or over 10% of a small value.", "search": "Paths were searched with the potential PET-MAD (PET-MAD-S 1.6, learned from r²SCAN without spin), with D3(BJ) added. From 2 choices of reacting atoms it relaxed 179 poses with the bonds half made, tried to climb from 26 of them to saddles, and drove the bonds from 16 other starts, and found 13 paths, repeats included. 3 of the lowest paths were then tried in DFT. The record gives one that runs downhill from the gas if there is one, and otherwise the lowest, preferring those without side reactions. Each saddle has a negative curvature in DFT, and was followed down on both sides. A lower path, or another reaction altogether, may exist. Any barrier between the gas and the path's start wasn't searched for in DFT. Beside those counts, a second search from 40 new starts, with another learned potential, offered DFT one further path. The path that is given came from it. Paths that begin after some other reaction were refused. The lowest product was also sought by a second search, from new starts.", "clusters": "A value “on a cluster” is the slab's in HSE06-D3(BJ), plus the named method's less HSE06-D3(BJ)'s on H4Cl2F2O2Si2, which is cut from each structure around the reacting atoms, with H on its 4 cut bonds. A gas is its own cluster. Those runs are PySCF's, all-electron and scalar-relativistic (X2C), with density fitting and no counterpoise correction. The functionals are in x2c-TZVPPall with added diffuse functions, and the VV10 and rVV10 terms are evaluated on densities that were converged without them. CCSD(T) is on restricted Hartree–Fock orbitals in x2c-TZVPPall, with a frozen core, and without the empty natural orbitals that MP2 and HSE06 hardly fill. MP2 adds those orbitals and the step to x2c-QZVPPall with diffuse functions, without extrapolating. Whatever the cluster leaves out, such as most of a molecule's binding by dispersion, stays the hybrid's. As a test of the cut, the change from r²SCAN+rVV10 to HSE06-D3(BJ) in the barrier differs by 0.01 eV between cluster and slab, or 0% of that value. In six steps of deposition, ωB97M-V's values on a cluster lay a mean 0.07 eV (6%) from its values on the whole slab in our DFT code, mostly binding more, and 0.19 eV (25%) for one adsorption.", "zero_point_terms": "They are harmonic, from the vibrations of 8 atoms at and around the reacting bonds, with all the others held. DFT's are from central differences of 0.03 Å, which soften the turning of an X–H, so that a free H₂'s or HF's reads up to about 200i cm⁻¹. "}, "known_errors": ["Where 17 saddles from the same search were set against experiments, mostly for small molecules on silicon and metals, r²SCAN+rVV10's energy from the gas was off by 0.38 eV on average (70% of their mean size), and too low in 16. Against seven measured activation energies of eliminations from silanes, halodisilanes and germanes in the gas, r²SCAN+rVV10 with zero-point terms was off by 0.18 eV on average (8%), and missed our mark on the changes between like reactions (0.28 eV off, or about 100% of their mean size). On those molecules ωB97M-V (7%) and CCSD(T) (5%) met our marks. The highest step of one atom's removal didn't predict the measured activation energies of eight whole etches of Si and SiO₂, and missed our mark. Three of those, all by halogens or their atoms, had a stage for which no path to a stable product was found, and the other five were off by 0.8 eV on average (about 80%). These checks, and any counts of repeated searches, are from calculations in our DFT code, another code. The quickest 26 of 28 steps that were searched afresh in both codes had the same sort of outcome, though in one a search found only a part of the path. Their r²SCAN+rVV10 barriers and other energies differed by a mean 0.018 eV (under 2%), and by at most 0.05 eV but for two reaction energies (0.13 and 0.28 eV), whose searches probably found different products. The other 2 weren't compared.", "In a random 44 steps with a whole barrier, a harder search from another seed moved that by a mean 0.04 eV (3%), and lowered no highest saddle by over 0.05 eV, but in two it found only a barrier 0.3 or 0.5 eV (5 or 48%) higher. Of eight with a partial or stray path, it lowered one by 1.05 eV (75% of those barriers' mean). Of 11 with no barrier, it gave a saddle in one. ", "Energies are electronic ones, extrapolated to no smearing, with no zero-point, thermal or entropy terms and no spin–orbit coupling. They hold for this slab and coverage, and the slab's size wasn't varied for this case.", "A surface that earlier steps prepared may not be in its lowest form. "], "doubts": ["In this step both of the molecule's halves form new bonds. A step in which one atom is taken and the rest escapes as a radical wasn't searched, and may be easier."], "reacting_bonds": {"mechanism_searched": "The reacting Si atom gains Cl, and the O atom from which it parts gains Cl.", "site_and_mechanism": "directly", "bonds_to_form": ["Si71–Cl122", "O65–Cl123"], "bonds_to_break": ["Cl122–Cl123", "Si71–O65"]}, "outcome": "One saddle was found on the path.", "values": [{"quantity": "barrier", "definition": "The energy of the saddle less that of the adsorbed complex. The path itself starts 0.08 eV above the latter, and no barrier between those two was calculated.", "eV": {"r²SCAN+rVV10": 3.08, "CCSD(T) on a cluster": 3.73, "HSE06-D3(BJ)": 3.39, "rev-vdW-DF2": 2.86, "RPBE": 2.95, "ωB97M-V on a cluster": 3.74}, "agreement": "The slab's 3 methods with dispersion span 0.53 eV, or 17% of r²SCAN+rVV10's value.", "zero_point_term_to_add_eV": {"r²SCAN+rVV10": -0.03}}, {"quantity": "saddle's energy from the gas", "definition": "The energy of the saddle less that of the reactants apart. It's negative where the saddle lies below the gas's level.", "eV": {"r²SCAN+rVV10": 2.7, "CCSD(T) on a cluster": 3.4, "HSE06-D3(BJ)": 3.06, "rev-vdW-DF2": 2.52, "RPBE": 3.09, "ωB97M-V on a cluster": 3.42}, "agreement": "The slab's 3 methods with dispersion agree on the sign, and span 0.54 eV, or 20% of r²SCAN+rVV10's value. RPBE, without dispersion, has the same sign as r²SCAN+rVV10.", "zero_point_term_to_add_eV": {"r²SCAN+rVV10": 0.0}}, {"quantity": "reverse barrier", "definition": "The energy of the saddle less that of the path's end.", "eV": {"r²SCAN+rVV10": 0.77, "CCSD(T) on a cluster": 1.16, "HSE06-D3(BJ)": 0.96, "rev-vdW-DF2": 0.58, "RPBE": 0.43, "ωB97M-V on a cluster": 1.28}, "agreement": "The slab's 3 methods with dispersion span 0.38 eV, or 49% of r²SCAN+rVV10's value.", "zero_point_term_to_add_eV": {"r²SCAN+rVV10": -0.02}}, {"quantity": "largest rise", "definition": "Each method's own largest rise from one state to a later one, between the reactants and the products, among the states that it calculated. In r²SCAN+rVV10 it's from the adsorbed complex to the saddle.", "eV": {"r²SCAN+rVV10": 3.08, "CCSD(T) on a cluster": 3.73, "HSE06-D3(BJ)": 3.39, "rev-vdW-DF2": 2.86, "RPBE": 3.09, "ωB97M-V on a cluster": 3.74}, "agreement": "The slab's 3 methods with dispersion span 0.53 eV, or 17% of r²SCAN+rVV10's value.", "zero_point_term_to_add_eV": {"r²SCAN+rVV10": -0.03}}, {"quantity": "adsorption energy", "definition": "The energy of the adsorbed complex less that of the reactants apart. It's negative where the gas binds, before it reacts. Only places near the reacting sites were searched.", "eV": {"r²SCAN+rVV10": -0.38, "CCSD(T) on a cluster": -0.33, "HSE06-D3(BJ)": -0.33, "rev-vdW-DF2": -0.34, "RPBE": 0.14, "ωB97M-V on a cluster": -0.32}, "agreement": "The slab's 3 methods with dispersion agree on the sign, and span 0.05 eV, or 13% of r²SCAN+rVV10's value. RPBE, without dispersion, has the opposite sign to r²SCAN+rVV10.", "zero_point_term_to_add_eV": {"r²SCAN+rVV10": 0.02}}, {"quantity": "reaction energy", "definition": "The energy of the path's end less that of the reactants apart. It's negative where the step releases energy. The product is the minimum in which this path ends, and may not be the lowest.", "eV": {"r²SCAN+rVV10": 1.93, "CCSD(T) on a cluster": 2.24, "HSE06-D3(BJ)": 2.1, "rev-vdW-DF2": 1.94, "RPBE": 2.66, "ωB97M-V on a cluster": 2.14}, "agreement": "The slab's 3 methods with dispersion agree on the sign, and span 0.17 eV, or 9% of r²SCAN+rVV10's value. RPBE, without dispersion, has the same sign as r²SCAN+rVV10.", "zero_point_term_to_add_eV": {"r²SCAN+rVV10": 0.01}}, {"quantity": "reaction energy to the lowest product found", "definition": "The same equation's energy, to the lowest product of a separate search over sites and conformers, which a learned potential proposed and DFT relaxed. No path to that product was calculated. This case's series take this value. Its route or site: directly. In it O65 is bonded to Si70 and Cl123; Si71 is bonded to F119, F120, O77 and Cl122; Cl122 is bonded to Si71; Cl123 is bonded to O65 and Si70.", "eV": {"r²SCAN+rVV10": 1.64, "HSE06-D3(BJ)": 1.75, "rev-vdW-DF2": 1.59, "RPBE": 2.15}, "agreement": "The slab's 3 methods with dispersion agree on the sign, and span 0.16 eV, or 10% of r²SCAN+rVV10's value. RPBE, without dispersion, has the same sign as r²SCAN+rVV10."}], "rate_constants": {"about": "log₁₀ of rates in s⁻¹ over one saddle at one site, by harmonic transition-state theory. Each takes its method's energies, and r²SCAN+rVV10's quantum vibrations of the atoms that the zero-point terms cover, with those under 50 cm⁻¹ raised to that. The spread is that of the methods with dispersion. It isn't the whole error, since tunnelling, other paths, anharmonic motion and the other atoms' entropy are left out. None is given where a barrier is too low for the theory, or from a molecule that the method binds by under 3kT. They haven't been checked against measurements, and aren't rates of growth or etching.", "tables": [{"of": "From the gas over the saddle. It's for a free site and an ideal gas at 1 Torr, and holds while adsorbed molecules mostly desorb again. None is given where they would mostly fill the site.", "rates": [{"celsius": 25, "log10_per_second": {"r²SCAN+rVV10": -44.1, "CCSD(T) on a cluster": -56.0, "HSE06-D3(BJ)": -50.2, "rev-vdW-DF2": -41.1, "RPBE": -50.7, "ωB97M-V on a cluster": -56.2}, "spread_in_decades": 15.1}, {"celsius": 250, "log10_per_second": {"r²SCAN+rVV10": -24.3, "CCSD(T) on a cluster": -31.1, "HSE06-D3(BJ)": -27.7, "rev-vdW-DF2": -22.6, "RPBE": -28.1, "ωB97M-V on a cluster": -31.2}, "spread_in_decades": 8.6}, {"celsius": 600, "log10_per_second": {"r²SCAN+rVV10": -13.6, "CCSD(T) on a cluster": -17.6, "HSE06-D3(BJ)": -15.7, "rev-vdW-DF2": -12.6, "RPBE": -15.9, "ωB97M-V on a cluster": -17.7}, "spread_in_decades": 5.1}]}, {"of": "From the adsorbed complex over the saddle. The molecule can desorb instead, so this doesn't rank gases by how readily they react.", "rates": [{"celsius": 25, "log10_per_second": {"r²SCAN+rVV10": -39.9, "CCSD(T) on a cluster": -50.9, "HSE06-D3(BJ)": -45.2, "rev-vdW-DF2": -36.2, "RPBE": null, "ωB97M-V on a cluster": -51.1}, "spread_in_decades": 14.9}, {"celsius": 250, "log10_per_second": {"r²SCAN+rVV10": -17.7, "CCSD(T) on a cluster": -24.0, "HSE06-D3(BJ)": -20.7, "rev-vdW-DF2": -15.6, "RPBE": null, "ωB97M-V on a cluster": -24.1}, "spread_in_decades": 8.5}, {"celsius": 600, "log10_per_second": {"r²SCAN+rVV10": -5.9, "CCSD(T) on a cluster": -9.7, "HSE06-D3(BJ)": -7.7, "rev-vdW-DF2": -4.6, "RPBE": null, "ωB97M-V on a cluster": -9.7}, "spread_in_decades": 5.1}]}, {"of": "Backwards from the path's end over the saddle.", "rates": [{"celsius": 25, "log10_per_second": {"r²SCAN+rVV10": -0.3, "CCSD(T) on a cluster": -6.8, "HSE06-D3(BJ)": -3.5, "rev-vdW-DF2": 2.9, "RPBE": 5.5, "ωB97M-V on a cluster": -8.8}, "spread_in_decades": 11.7}, {"celsius": 250, "log10_per_second": {"r²SCAN+rVV10": 5.3, "CCSD(T) on a cluster": 1.6, "HSE06-D3(BJ)": 3.5, "rev-vdW-DF2": 7.2, "RPBE": 8.6, "ωB97M-V on a cluster": 0.5}, "spread_in_decades": 6.7}, {"celsius": 600, "log10_per_second": {"r²SCAN+rVV10": 8.3, "CCSD(T) on a cluster": 6.1, "HSE06-D3(BJ)": 7.2, "rev-vdW-DF2": 9.4, "RPBE": 10.3, "ωB97M-V on a cluster": 5.4}, "spread_in_decades": 4.0}]}]}, "states": {"about": "All of these are r²SCAN+rVV10's, unless a key names another method. An atom's number is its place in the cell, and a bonded neighbour is any atom within about 1.3 times the sum of the covalent radii, which at a saddle can be a mere contact. Energies count from the surface before the step, with any arriving gas far away. An imaginary wavenumber is from DFT's curvature along a direction that the optimiser's model gave, so its size is roughly a lower limit. A slab's gap and edges are those of the whole thin slab at its k-points, surface states and underside included, so they aren't the material's own. Where a molecule has no bound empty level, its LUMO is a state of its box. The dipole is the whole cell's, and is positive where its positive end is on top. Bader's charges are from VASP's smooth valence density, in basins that critic2 found, and in tests lay up to 0.23 e from those of our DFT code (about 6% of Si's, and 10% of H's). ", "in_order": [{"state": "the surface before the step", "is": "a minimum", "lengths_Å": {"Si71–O65": 1.6}, "bonded_neighbours_Å": {"O65": "Si71 1.60, Si70 1.62", "Si71": "F120 1.58, F119 1.58, O77 1.60, O65 1.60"}, "bader_charges_e": {"O65": -1.62, "Si71": 3.27}, "gap_eV": {"r²SCAN+rVV10": 6.2, "HSE06-D3(BJ)": 7.31}, "band_edges_from_the_vacuum_eV": {"r²SCAN+rVV10": {"highest_filled": -8.29, "lowest_empty": -2.08}, "HSE06-D3(BJ)": {"highest_filled": -9.23, "lowest_empty": -1.92}}, "dipole_e_Å": -0.28, "angles_deg": {"Si71–O65–Si70": 136}}, {"state": "the arriving gas", "is": "a molecule of Cl₂", "lengths_Å": {"Cl122–Cl123": 1.99}, "bonded_neighbours_Å": {"Cl122": "Cl123 1.99", "Cl123": "Cl122 1.99"}, "bader_charges_e": {"Cl122": 0.0, "Cl123": 0.0}, "homo_lumo_gap_eV": {"r²SCAN+rVV10": 3.5, "HSE06-D3(BJ)": 4.8}}, {"state": "the adsorbed complex", "is": "a minimum off the path, the lowest that was found with the gas whole, which may lie at another site", "energy_eV": -0.38, "lengths_Å": {"Cl122–Cl123": 2.0, "Cl123–H108": 2.34, "Cl122–O101": 2.8}, "bonded_neighbours_Å": {"O101": "H106 0.97, Si66 1.62", "H108": "O103 0.97", "Cl122": "Cl123 2.00", "Cl123": "Cl122 2.00"}, "bader_charges_e": {"O101": -1.47, "H108": 0.71, "Cl122": 0.04, "Cl123": -0.04, "sum over the atoms from the gas": 0.0}, "gap_eV": {"r²SCAN+rVV10": 3.53, "HSE06-D3(BJ)": 4.85}, "dipole_e_Å": -0.29}, {"state": "the path's start", "is": "a minimum", "energy_eV": -0.3, "lengths_Å": {"Si71–Cl122": 6.55, "O65–Cl123": 4.93, "Cl122–Cl123": 1.99, "Si71–O65": 1.6}}, {"state": "the saddle", "is": "a saddle", "energy_eV": 2.7, "lengths_Å": {"Si71–Cl122": 2.7, "O65–Cl123": 1.9, "Cl122–Cl123": 2.31, "Si71–O65": 3.06}, "angles_deg": {"Cl123–Cl122–Si71": 50, "O65–Si71–Cl122": 93, "Cl122–Cl123–O65": 172, "Si71–O65–Cl123": 43}, "bonded_neighbours_Å": {"O65": "Si70 1.64, Cl123 1.90", "Si71": "F119 1.56, F120 1.57, O77 1.59, Cl123 2.13, Cl122 2.70", "Cl122": "Cl123 2.31, Si71 2.70", "Cl123": "O65 1.90, Si71 2.13, Cl122 2.31"}, "bader_charges_e": {"O65": -1.14, "Si71": 3.2, "Cl122": -0.35, "Cl123": -0.08, "sum over the atoms from the gas": -0.43}, "gap_eV": {"r²SCAN+rVV10": 3.49, "HSE06-D3(BJ)": 4.61}, "dipole_e_Å": -0.39}, {"state": "the path's end", "is": "a minimum", "energy_eV": 1.93, "lengths_Å": {"Si71–Cl122": 2.04, "O65–Cl123": 1.7, "Cl122–Cl123": 2.77, "Si71–O65": 3.78}, "bonded_neighbours_Å": {"O65": "Si70 1.67, Cl123 1.70", "Si71": "F120 1.58, F119 1.58, O77 1.61, Cl122 2.04", "Cl122": "Si71 2.04", "Cl123": "O65 1.70, Si70 2.70"}, "bader_charges_e": {"O65": -1.04, "Si71": 3.19, "Cl122": -0.69, "Cl123": 0.18, "sum over the atoms from the gas": -0.51}, "gap_eV": {"r²SCAN+rVV10": 4.18, "HSE06-D3(BJ)": 5.66}, "dipole_e_Å": -0.16, "other_bonds_since_the_reactants": "Si70–Cl123 formed"}]}, "structures": {"about": "Positions in Å of the reacting groups and the atoms that hold them, with the vacuum along +z. The minima and saddles are r²SCAN+rVV10's. The slab is periodic in its plane, so two bonded atoms may be printed a cell apart.", "the path's start": "O65 2.41 9.19 13.68; Si70 0.83 9.55 13.67; Si71 3.64 9.34 14.70; O77 4.96 8.69 14.10; F119 3.26 8.60 16.04; F120 3.90 10.83 15.15; Cl122 -2.25 11.94 17.65; Cl123 -0.86 10.64 17.06", "the saddle": "O65 2.34 8.96 13.83; Si70 0.79 9.45 13.69; Si71 4.89 9.66 15.38; O77 5.15 8.85 14.04; F119 5.89 9.09 16.44; F120 5.04 11.21 15.21; Cl122 3.55 10.14 17.68; Cl123 2.79 9.41 15.62", "the path's end": "O65 2.25 8.92 13.63; Si70 0.69 9.50 13.63; Si71 5.29 9.37 15.83; O77 5.43 8.62 14.42; F119 6.70 9.67 16.49; F120 4.69 10.82 15.64; Cl122 4.44 8.36 17.38; Cl123 2.69 8.73 15.26"}, "run_times": ["search for the lowest product with the learned potential PET-MAD and D3(BJ), 3 runs (121 to 123 atoms): 526 to 840 s each on 16 vCPUs (AMD EPYC, Intel Xeon).", "relaxations with the learned potential PET-MAD and D3(BJ) (121 atoms): 605 s on 8 vCPUs (AMD EPYC).", "search for the step's paths with the learned potential PET-MAD and D3(BJ) (123 atoms): 3,011 s on 16 vCPUs (Intel Xeon).", "starts for a second search with the learned potential PET-MAD and D3(BJ) (123 atoms): 566 s on 8 vCPUs (AMD EPYC).", "searches for saddles and their ends with a learned potential, and not DFT (123 atoms): 147 s on one shared H100.", "single points on a second search's paths with the learned potential PET-MAD and D3(BJ) (123 atoms): 48 s on 4 vCPUs (AMD EPYC).", "first guesses at the step's saddles with the learned potential PET-MAD and D3(BJ) (123 atoms): 452 s on 16 vCPUs (Intel Xeon).", "relaxations with a learned potential, and not DFT (123 atoms): 83 s on one shared H100.", "checks of the proposed structures with the learned potential PET-MAD and D3(BJ) (123 atoms): 16 s on 8 vCPUs (AMD EPYC).", "single points of a molecule or a capped cluster in HSE06-D3(BJ), ωB97M-V, r²SCAN+rVV10, in a triple-zeta basis, in PySCF, 5 runs (2 to 12 atoms): 11 to 104 s each on 8 vCPUs (AMD EPYC, Intel Xeon).", "CCSD(T) of a molecule or a capped cluster in a triple-zeta basis, with MP2 in a quadruple-zeta one, in PySCF, 2 runs (2 to 10 atoms): 8 to 107 s each on 8 vCPUs (AMD EPYC, Intel Xeon).", "CCSD(T) of a molecule or a capped cluster in a triple-zeta basis, with MP2 in a quadruple-zeta one, in PySCF, 3 runs (12 atoms): 269 to 324 s each on 16 vCPUs (AMD EPYC, Intel Xeon)."]}